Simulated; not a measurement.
{"material": "amorphous Al₆₀Ti₄₀ oxide", "family": "amorphous high-κ oxides", "design": {"base": "Al", "second": "Ti", "second_percent": 40, "third": null, "third_percent": 0, "fourth": null, "fourth_percent": 0, "nitrogen": 0}, "nominal_atomic_percent": {"Al": 22.22, "O": 62.96, "Ti": 14.81}, "method": "One cell of this glass, which learned potentials quenched from the melt and DFT then relaxed. One cell's values scatter about the glass's. Springs kept the hot anions from pairing. So fast a quench leaves more disorder than a real glass has, and the composition may really crystallise or unmix. VASP then calculated the cells in r²SCAN+rVV10 at one k-point, without spin. A learned potential proposes how the ions follow a strain or a field, and directions in which it slides are pinned. That can leave one cell's modulus a fifth too high. The moduli are Voigt's averages, an upper bound. Neighbours are counted within 1.32 times the cation's usual distance to its three nearest anions, and their means are over the cations. The mean bond length averages each kind of bond's median. The formation energy is from the elements' crystals and molecules, with no correction. The electrons' responses are plain r²SCAN's. The spectrum is of independent electrons on a finer mesh, with the empty bands raised by HSE06's shift. Tauc's line is fitted where α is 30,000 to 200,000 per cm, and no gap is given where it ends well below the cells' lowest transitions. The index is at 633 nm, from ε∞ in a finite field, with that spectrum's dispersion.", "check_against_measurements": {"summary": "Against measurements on dense films and bulk glasses of oxides and oxynitrides, this method's mean error, and its root-mean-square error in a change, were: density 1% low and 5% (45 cases); Young's modulus 18% low and 21% (29 cases); index 1% high and 3% (34 cases); dielectric constant κ 3% low and 37% (76 cases); Tauc gap 13% low and 23% (31 cases, and 1 with no value). Over amorphous materials of all sorts, they were 1% high and 2% for 50 bond lengths, and 1% high and 13% for 53 coordination numbers. No formation energy or thermal conductivity was compared.", "properties": {"density": {"bar": "met", "least_change_taken_as_resolved": "12%"}, "Young's modulus": {"bar": "missed, with an error in a change of 21% (23% among films), against a bar of 11% and 64% for predicting no change", "least_change_taken_as_resolved": "26%"}, "refractive index": {"bar": "missed, with an error in a change of 4.1% among films, against a bar of 3.5% and 19% for predicting no change", "least_change_taken_as_resolved": "7%"}, "dielectric constant κ": {"bar": "missed, with an error in a change of 37% (45% among films), against a bar of 15% and 90% for predicting no change", "least_change_taken_as_resolved": "57%"}, "Tauc gap": {"bar": "missed, with an error in a change of 23%, against a bar of 9% and 39% for predicting no change", "least_change_taken_as_resolved": "26%"}, "mean bond length": {"bar": "missed, with an error in a change of 2.7% among films, against a bar of 2% and 22% for predicting no change", "least_change_taken_as_resolved": "4%"}, "mean coordination number": {"bar": "missed, with an error in a change of 13% (15% among films), against a bar of 10% and 69% for predicting no change", "least_change_taken_as_resolved": "17%"}}}, "atoms_in_the_cell": {"Al": 22, "O": 61, "Ti": 14}, "density_g_per_cm3": 3.62, "youngs_modulus_gpa": 165.712, "mean_coordination": 5.194, "mean_bond_length_angstrom": 1.887, "formation_energy_ev_per_atom": -3.235, "bulk_modulus_gpa": 136.199, "shear_modulus_gpa": 63.872, "failures": [], "structure_from_the_learned_potential": {"cubic_cell_side_angstrom": 10.103, "positions_angstrom": {"Al": [[8.031, 5.646, 6.571], [9.04, 5.165, 9.268], [2.628, 0.404, 8.74], [3.702, 2.807, 7.342], [1.097, 1.619, 6.15], [8.14, 8.08, 2.674], [2.664, 5.685, 3.936], [1.407, 8.029, 2.785], [2.983, 0.235, 3.801], [10.066, 9.35, 0.382], [5.879, 2.265, 5.996], [7.547, 3.276, 3.684], [9.968, 7.364, 5.169], [2.051, 3.152, 2.504], [9.506, 5.663, 2.327], [6.928, 1.667, 1.253], [4.852, 3.062, 3.138], [4.121, 2.549, 0.317], [6.505, 5.455, 1.522], [4.72, 9.68, 0.761], [0.967, 6.817, 9.919], [9.091, 7.992, 7.77]], "O": [[5.062, 4.626, 0.495], [1.96, 4.746, 5.252], [5.126, 6.583, 1.923], [6.053, 2.394, 4.298], [4.111, 9.371, 2.424], [5.196, 5.692, 8.222], [4.952, 3.83, 6.341], [1.124, 8.128, 1.074], [5.525, 0.027, 8.234], [1.63, 7.459, 4.6], [6.452, 0.047, 0.621], [0.486, 3.383, 6.568], [6.548, 8.31, 3.397], [3.113, 9.113, 7.756], [4.405, 1.387, 6.377], [9.072, 9.434, 1.945], [4.24, 6.392, 4.617], [8.397, 3.261, 5.349], [1.398, 9.829, 3.038], [2.752, 4.185, 7.89], [1.093, 4.743, 3.006], [3.885, 9.059, 4.884], [6.424, 9.976, 5.537], [8.271, 6.479, 8.083], [7.439, 4.912, 0.027], [3.577, 4.372, 2.994], [7.218, 1.672, 7.083], [0.542, 8.169, 6.753], [7.58, 4.206, 7.617], [6.987, 2.377, 9.701], [8.882, 4.407, 3.349], [2.731, 3.516, 0.848], [5.243, 2.145, 1.644], [8.07, 9.438, 7.948], [0.617, 2.176, 1.729], [5.184, 7.752, 6.924], [8.459, 8.095, 5.876], [0.656, 2.228, 4.327], [1.153, 0.394, 9.68], [8.932, 0.813, 10.075], [6.676, 5.823, 5.533], [9.725, 7.299, 3.331], [2.732, 6.791, 2.512], [9.048, 0.107, 4.464], [9.625, 1.083, 6.819], [4.732, 2.861, 8.794], [3.232, 1.956, 3.351], [9.897, 8.103, 9.292], [7.89, 6.516, 1.935], [6.337, 4.215, 2.766], [10.019, 5.619, 0.661], [2.823, 6.704, 7.0], [2.762, 6.348, 9.87], [8.093, 1.903, 2.567], [9.619, 5.702, 5.725], [9.566, 3.329, 8.991], [4.615, 8.234, 9.849], [1.913, 0.173, 5.487], [3.686, 0.815, 10.093], [2.232, 1.715, 7.624], [0.521, 5.761, 8.446]], "Ti": [[3.572, 5.483, 1.209], [2.211, 8.525, 6.147], [4.853, 7.826, 3.323], [4.967, 9.565, 6.505], [0.178, 1.978, 10.045], [6.156, 4.159, 8.972], [1.637, 5.18, 7.105], [7.028, 0.596, 8.892], [5.066, 5.792, 6.178], [4.097, 7.249, 8.498], [8.148, 9.978, 6.077], [9.791, 0.826, 3.042], [8.844, 2.797, 7.127], [0.15, 4.031, 4.673]]}}, "structure_relaxed_by_dft": {"cubic_cell_side_angstrom": 10.091, "positions_angstrom": {"Al": [[8.0, 5.66, 6.562], [9.046, 5.176, 9.276], [2.621, 0.417, 8.741], [3.686, 2.812, 7.316], [1.092, 1.594, 6.143], [8.117, 8.068, 2.655], [2.649, 5.669, 3.94], [1.407, 8.018, 2.783], [2.976, 0.229, 3.802], [10.06, 9.351, 0.382], [5.874, 2.319, 5.997], [7.547, 3.263, 3.676], [9.954, 7.34, 5.164], [2.057, 3.142, 2.5], [9.493, 5.662, 2.332], [6.932, 1.659, 1.256], [4.855, 3.049, 3.141], [4.151, 2.597, 0.306], [6.499, 5.425, 1.505], [4.706, 9.712, 0.776], [0.985, 6.829, 9.911], [9.081, 7.98, 7.761]], "O": [[5.055, 4.551, 0.489], [1.964, 4.719, 5.269], [5.112, 6.552, 1.872], [6.057, 2.392, 4.302], [4.078, 9.362, 2.419], [5.201, 5.7, 8.217], [4.912, 3.854, 6.32], [1.143, 8.137, 1.072], [5.493, 0.049, 8.201], [1.629, 7.41, 4.589], [6.448, 0.043, 0.62], [0.483, 3.369, 6.579], [6.516, 8.292, 3.358], [3.061, 9.077, 7.791], [4.407, 1.403, 6.337], [9.056, 9.415, 1.937], [4.226, 6.402, 4.59], [8.398, 3.238, 5.329], [1.387, 9.812, 3.052], [2.744, 4.17, 7.934], [1.111, 4.739, 3.028], [3.884, 9.042, 4.865], [6.427, 9.942, 5.489], [8.268, 6.459, 8.087], [7.432, 4.906, 0.013], [3.588, 4.369, 2.992], [7.208, 1.66, 7.052], [0.554, 8.126, 6.742], [7.539, 4.19, 7.56], [6.971, 2.369, 9.693], [8.897, 4.37, 3.325], [2.725, 3.526, 0.843], [5.241, 2.125, 1.647], [8.055, 9.424, 7.944], [0.624, 2.168, 1.744], [5.156, 7.77, 6.925], [8.452, 8.066, 5.89], [0.656, 2.204, 4.341], [1.148, 0.417, 9.678], [8.926, 0.829, 10.079], [6.639, 5.842, 5.53], [9.706, 7.294, 3.326], [2.732, 6.774, 2.501], [9.047, 0.086, 4.472], [9.61, 1.078, 6.828], [4.744, 2.847, 8.745], [3.228, 1.953, 3.359], [9.897, 8.103, 9.277], [7.876, 6.494, 1.932], [6.341, 4.198, 2.757], [10.028, 5.627, 0.673], [2.858, 6.67, 6.975], [2.778, 6.358, 9.862], [8.093, 1.886, 2.572], [9.586, 5.675, 5.709], [9.537, 3.351, 8.993], [4.626, 8.262, 9.854], [1.916, 0.144, 5.5], [3.682, 0.852, 10.082], [2.238, 1.709, 7.599], [0.535, 5.769, 8.444]], "Ti": [[3.566, 5.475, 1.212], [2.229, 8.476, 6.141], [4.823, 7.803, 3.292], [4.976, 9.595, 6.459], [0.17, 2.002, 10.042], [6.142, 4.165, 8.94], [1.649, 5.165, 7.119], [6.998, 0.591, 8.883], [5.028, 5.827, 6.18], [4.104, 7.284, 8.507], [8.137, 9.967, 6.077], [9.782, 0.82, 3.048], [8.825, 2.797, 7.115], [0.154, 4.015, 4.674]]}}, "run_times": ["melt and quench on the learned potential PET-MAD-S 1.6 (with VASP's single points, to correct its pressure), 5 runs (97 to 100 atoms): 3,402 to 8,258 s each on 4 vCPUs (Intel Xeon).", "r²SCAN+rVV10 relaxation in VASP, 6 runs (97 to 100 atoms): 310 to 2,260 s each on 16 vCPUs (AMD EPYC, Intel Xeon).", "r²SCAN response to a field in VASP, 4 runs (97 to 100 atoms): 767 to 1,283 s each on 16 vCPUs (AMD EPYC, Intel Xeon).", "r²SCAN+rVV10 force constants in VASP, 4 runs (97 to 100 atoms): 513 to 763 s each on 16 vCPUs (AMD EPYC, Intel Xeon).", "r²SCAN+rVV10 elastic constants in VASP, 6 runs (97 to 100 atoms): 573 to 1,900 s each on 16 vCPUs (AMD EPYC).", "HSE06 levels in VASP, 4 runs (97 to 100 atoms): 91 to 182 s each on 16 vCPUs (AMD EPYC, Intel Xeon).", "r²SCAN optical spectrum in VASP, 4 runs (97 to 100 atoms): 309 to 646 s each on 16 vCPUs (AMD EPYC, Intel Xeon).", "melt and quench on the learned potential PET-MAD-S 1.6 (97 atoms): 8,110 s on 4 vCPUs (AMD EPYC)."]}